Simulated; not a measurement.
{"formula": "Tm6UO12", "space_group": "R-3", "property": "point defect", "of": {"defect": "F on O's site", "site": ["O", "18f", 0.029, 0.2187, 0.3964]}, "method": {"name": "r²SCAN supercell at one k-point, searched from several starting structures in PBEsol, corrected for its size, and set against HSE06's band edges", "program": "VASP 6.6.1, with our DFT code for the band edges and the permittivity, and pydefect 0.10.1 for the correction"}, "notes": ["Charges from +1 to −1 were calculated, in a supercell of 76 atoms whose images lie 9.8 Å apart. There, at one mean-value k-point, away from Γ, VASP relaxed eleven defect structures with PBEsol, and then, with r²SCAN, the best at each charge that the defect held. A relaxation stops, often at its first step in the second functional, once it is predicted to gain under 4 meV more in the first or 8 meV in the second, and that gain is counted. One that runs out of steps may have up to 50 meV left. The size correction (after Kumagai and Oba) uses a static permittivity of 13.9 to 15.1 by axis. Of two sites it is on the one that is lowest at a charge of +1, by 0.59 eV in PBEsol. Its other charges were started only there, and on another site its levels may differ.", "Only the nearest neighbours are listed, so longer bonds may be left out.", "The remaining notes are on the crystal's structure and ground state.", "Tm is calculated as trivalent, with its 4f electrons held in the core, so their moment and levels are left out. Its PAW file is pslibrary's, regenerated with an added f projector that was set by agreement with VASP.", "Tm's empty 4f level may really lie below the conduction band, and narrow the gap.", "Where empty 5f levels set the gap, that in r²SCAN can be far narrower than a hybrid functional's, and we haven't tested it against measurement.", "With spin–orbit coupling a gap in r²SCAN is usually too narrow, so it needn't be nearer the real one than the gap without.", "The ground state's values with spin–orbit coupling are our DFT code's without it, plus the changes that VASP finds in r²SCAN, since our DFT code can't add it with our PAW files that hold 4f electrons in the core."], "caution": "Some of these results are doubtful; see the notes after them.", "structure": {"cell": {"a": 9.787, "c": 9.18}, "sites": [["Tm", "18f", 0.0356, 0.2499, 0.6403], ["U", "3a", 0, 0, 0], ["O", "18f", 0.029, 0.2187, 0.3964], ["O", "18f", 0.0331, 0.1976, 0.8851]], "relaxed_in": "r²SCAN", "starting_structure": "a calculated one from the Open Quantum Materials Database"}, "values": {"stable_charges": null, "transition_levels": null, "formation_energy_with_fermi_level_at_valence_band_top_eV": null, "formation_energy_with_fermi_level_in_mid_gap_eV": null}, "ground_state": {"method": "r²SCAN", "program": "our DFT code", "energy_above_hull_meV_per_atom": 0, "magnetic_order_without_4f_moments": "none"}, "notes_on_the_results": {"notes": ["The band edges are HSE06's, by our DFT code, 3.7 eV apart. Aligned by the mean electrostatic potential, HSE06's valence-band top lies 0.73 eV below r²SCAN's, and its conduction-band bottom 0.88 eV above r²SCAN's, whose gap is 2.11 eV with the supercell's settings. These values leave out spin–orbit coupling, which narrows the ground state's gap by 0.18 eV. The 4f electrons of Tm are held in the core, so any band edge, level or trapping that they would bring is left out. Unless it is said below, a deep level stays put while those edges move, so its depth changes by that edge's shift.", "The defect's levels aren't settled, since at a charge of −1 a run didn't finish or didn't settle.", "The study goes on without counting those runs of the defect, so none of the numbers below is settled. That leaves no calculated state at a charge of −1, though one there may be stable. It may lie far lower, so any formation energy below may be far too high, and any charge beyond those that were calculated is a guess. As the Fermi level rises through the gap, the defect's charge goes from +1 to 0. (+1/0) lies 2.65 eV above the valence-band top and 1.07 eV below the conduction-band bottom: its electron traps itself on a single U (one with 6 O neighbours). That comes from the closed shell's own orbital, counted from the band edge, which avoids the self-interaction that spreads such a carrier. This level moves with that edge, so HSE06's shift is no part of its depth.", "At a charge of +1, it has 4 Tm at 2.25 to 2.45 Å and 3 O at 2.69 to 2.73 Å, where O had 4 Tm at 2.17 to 2.26 Å and 3 O at 2.76 Å. At a charge of 0 the defect has the trapped electron. 99% of its orbital is on one U. The U's 6 bonds to O, of 2.07 to 2.10 Å, lengthen by 0.05 Å.", "Formation energy, not settled: −0.89 eV with the Fermi level in mid-gap (−2.75 eV at the valence-band top and −0.10 eV at the conduction-band bottom), under the conditions of growth that favour the defect most, with chemical potentials, counted from the elements at 0 K, of −4.49 eV for F and −3.18 eV for O, in equilibrium with solid Tm₂O₃ from the Materials Project, solid TmOF from the Materials Project and solid TmUO₄ (structure by analogy). Where the energy is below zero, the defect would form until it had moved the Fermi level.", "At a charge of 0 the defect can capture a hole from the valence-band top, which frees 2.65 eV. Its luminescence isn't settled, since its levels aren't, so these numbers are only for information. The atoms then move, by 1.4 amu^½ Å in mass-weighted distance, and give 0.73 eV to phonons, so the emission peaks at 1.92 eV. Of that relaxation, 0.30 eV is the correction for the cell's size, mostly for the ions' polarisation beyond it. The motion and its forces are only those within the cell. By the forces that set off that motion, the phonons' mean energy is 76 meV, and so the Huang–Rhys factor is 9.5. That makes the band 0.55 eV wide at half its height in the cold, and 0.58 eV at 300 K. The two states' parabolas cross 1.3 eV up, which is the classical barrier to capture without light. Any error in HSE06's gap passes into these energies.", "At a charge of −1 at least one starting structure didn't settle, or rearranged the whole cell, and is left out. Much of the conduction-band bottom lies on U, whose 5f levels r²SCAN misplaces, so the defect's levels are less sure than usual. At a charge of −1 the extra electrons spread widely from each of the search's usual starting structures that settled in PBEsol, whose conduction band lies too low. A DX centre isn't ruled out.", "The remaining notes are on the crystal's structure and ground state.", "The ground state's band edges weren't searched for again with spin–orbit coupling, so its gap with that may be too wide."], "on_the_method": {"known_error": "Twenty donors' levels were 0.15 eV from measured ones on average, but the seven deeper than 0.1 eV were 0.4 off and the worst 1.4; formation energies were 0.5 eV off for Schottky and Frenkel pairs, nearly all in halides, and a like calculation of neutral oxygen vacancies was 0.8 eV off."}}, "run_times": {"this_property": ["Our DFT code, r²SCAN single point (19 atoms, 54 k-points): 11 s on 4 vCPUs (AMD EPYC).", "Our DFT code, HSE06 single point with band energies (19 atoms, 54 k-points, bands at 1 k-point): 93 s on 16 vCPUs (AMD EPYC).", "Our DFT code, r²SCAN single point with band energies (19 atoms, 100 k-points, bands at 4 k-points): 16 s on 4 vCPUs (AMD EPYC).", "Our DFT code, r²SCAN DFPT Γ-point phonons, permittivity and Born charges with their ground state (19 atoms, 81 k-points, 200-point k-mesh for the field's response in a reduced basis): 10 min on 16 vCPUs (AMD EPYC).", "pydefect, finite-size charge corrections, 17 runs: 2 to 3 s each on 4 vCPUs, summing to 41 s.", "Its runs, timed or not, include those on the perfect crystal, and any on an element, but not those behind its hull of competing phases."]}}